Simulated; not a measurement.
{"formula": "LiBa2NpS6", "space_group": "C2/m", "property": "relaxed structure and formation energy", "method": {"name": "r²SCAN+rVV10", "program": "dft", "known_error": "On compounds of Pa to Cm in our tests, with or without rVV10, it missed over 50 measured formation enthalpies by 0.07 to 0.08 eV per atom and 147 volumes by 2.2% on average."}, "notes": ["A learned potential took the relaxation's first steps, and DFT finished it. No distortion of lower symmetry was looked for, except any that an order of spins or orbitals brings, so the crystal may be unstable against one.", "The values with spin–orbit coupling rest on a further run, with no atom moved and the spins started along c. All the others leave it out. With Pa to Cm we haven't tested the coupling's effect on the formation energy against measurement, and it can differ much between functionals and between programs.", "The hull is built from a list of measured and predicted phases of these elements, in the same method. Most of those were relaxed by a learned potential and then loosely by DFT, which in a few left the potential's cell as it was.", "In our tests the cohesive energies of Th to Cm missed by up to 1 eV per atom.", "The states at the Fermi level are averaged over about 0.1 eV.", "A label such as S1 counts that element's sites, in the structure's order.", "The formation energy is relative to bcc Li, bcc Ba, α-Np and orthorhombic S₈.", "Our list of phases has no other structure of this formula, so none was compared.", "A partly filled 5f shell has several states in r²SCAN, and a calculation can end in one that is up to 0.1 eV per atom above the lowest, with another gap and another ranking of the magnetic orders.", "The moments on neptunium are the spins alone, without the orbital moment, which opposes the spin and is usually as large or larger. The real moments on neptunium, and their order, may be quite different, or they may vanish.", "Neptunium has no stable isotope, so this crystal is radioactive.", "r²SCAN puts the filled 5f levels of neptunium too high and the empty ones too low, which can close a gap."], "caution": "Some of these results are doubtful; see the notes after them.", "structure": {"cell": {"a": 12.152, "b": 6.951, "c": 7.072, "beta": 125.46}, "sites": [["Li", "2a", 0, 0, 0], ["Ba", "4i", 0.2523, 0, 0.7521], ["Np", "2d", 0, 0.5, 0.5], ["S", "4i", 0.2484, 0, 0.2829], ["S", "8j", 0.0173, 0.2475, 0.7683]], "relaxed_in": "r²SCAN+rVV10", "before_relaxation": {"source": "a calculated one from the Alexandria database", "space_group": "P2_1/c", "cell": {"a": 7.092, "b": 7.157, "c": 12.25, "beta": 125.16}, "sites": [["Li", "2a", 0, 0, 0], ["Ba", "4e", 0.2387, 0.0443, 0.7474], ["Np", "2d", 0.5, 0, 0.5], ["S", "4e", 0.19, 0.2085, 0.4682], ["S", "4e", 0.2635, 0.7203, 0.4703], ["S", "4e", 0.314, 0.0041, 0.2548]]}}, "values": {"formation_energy_eV_per_atom": -1.691, "energy_above_hull_meV_per_atom": 145, "cohesive_energy_eV_per_atom": 4.64, "band_gap_eV": 0.0, "states_at_fermi_level_per_eV_per_atom": 0.43, "unenhanced_sommerfeld_coefficient_mJ_per_K2_per_mol_of_atoms": 1.02, "density_g_per_cm3": 4.85, "volume_Å3_per_atom": 24.33, "magnetic_order": "antiferromagnetic", "kind_of_order_is_decided_in_this_method": true, "net_moment_μB_per_formula_unit": 0.0, "formation_energy_with_spin_orbit_eV_per_atom": -1.71, "band_gap_with_spin_orbit_eV": 0.0, "states_at_fermi_level_with_spin_orbit_per_eV_per_atom": 0.47, "dimensions_of_bonding": 3, "is_polar": false, "nearest_neighbours_Å": {"Li–S": 2.47, "Np–S": 2.5, "Ba–S": 3.29}, "neighbours": {"Li": "6 S at 2.47 Å [LiS₆ octahedron]", "Ba": "12 S at 3.29 to 3.78 Å [BaS₁₂ cuboctahedron]", "Np": "6 S at 2.50 Å [NpS₆ octahedron]", "S1": "1 Li at 2.47 Å, 1 Np at 2.50 Å and 4 Ba (1 at 3.29, 2 at 3.48 and 1 at 3.78 Å)", "S2": "1 Li at 2.47 Å, 1 Np at 2.50 Å and 4 Ba at 3.38 to 3.64 Å"}, "lowest_mixture_of_other_formulas": [{"formula": "Ba2NpS6", "space_group": "P4_2/nmc", "share_of_atoms": 0.675, "formation_energy_eV_per_atom": -1.792, "structure_is_by_analogy": true}, {"formula": "Li2Ba2NpS5", "space_group": "C2/m", "share_of_atoms": 0.25, "formation_energy_eV_per_atom": -2.053, "structure_is_by_analogy": true}, {"formula": "Li2S", "space_group": "Fm-3m", "share_of_atoms": 0.075, "formation_energy_eV_per_atom": -1.511, "structure_is_from": "the Materials Project"}], "energy_above_that_mixture_meV_per_atom": 145}, "notes_on_the_results": {"notes": ["The crystal's relaxation began in space group P2_1/c with 20 atoms in the primitive cell, and ended within 0.03 Å of the higher symmetry of space group C2/m.", "Through its 6 S, Li shares faces with 8 Ba, and corners with 6 Np. Through its 12 S, Ba shares faces with 4 Li, 6 Ba and 4 Np, and corners with 12 Ba. Through its 6 S, Np shares faces with 8 Ba, and corners with 6 Li.", "Only some starts reach its moments, and DFT often gives such a metal moments that the real one lacks, so this one's may not be real."]}, "run_times": {"relaxation_and_ground_state": ["The learned potential PET-OMat, first guess at the structure, which DFT may not use (20 atoms): 10 s on 4 vCPUs (AMD EPYC).", "r²SCAN+rVV10 single point, 48 runs: from 7 s (20 atoms, 48 k-points, light settings) to 13 min (40 atoms, 24 k-points, spin-polarised, light settings) on 16 vCPUs, summing to 93 min.", "r²SCAN+rVV10 single point, 10 runs (40 atoms, spin-polarised, light settings): from 2.2 min to 6.5 min (both of those: 48 k-points) on 32 vCPUs (Intel Xeon), summing to 35 min.", "r²SCAN+rVV10 relaxation, 16 runs: from 2.2 min (20 atoms, 36 k-points, spin-polarised, 10 steps) to 28 min (40 atoms, 48 k-points, spin-polarised, 15 steps) on 16 vCPUs, summing to 3.0 h.", "r²SCAN+rVV10 relaxation, 8 runs (spin-polarised): from 4.2 min (20 atoms, 90 k-points, 2 steps) to 50 min (40 atoms, 54 k-points, 11 steps) on 32 vCPUs (Intel Xeon), summing to 2.9 h.", "r²SCAN+rVV10 single point with band energies (40 atoms, 96 k-points, bands at 100 k-points, spin-polarised): 16 min on 16 vCPUs (Intel Xeon).", "r²SCAN+rVV10 single point with density of states (40 atoms, 30 k-points, 240-point k-mesh for the density of states, spin-polarised): 2.9 min on 16 vCPUs (AMD EPYC).", "r²SCAN+rVV10+SOC single point with density of states (40 atoms, 30 k-points, 240-point k-mesh for the density of states): 35 min on 16 vCPUs (AMD EPYC).", "Together these used 200 vCPU-hours."]}}